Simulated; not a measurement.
{"formula": "V2Se3", "space_group": "P1", "property": "magnetocrystalline anisotropy and orbital moments", "method": {"name": "r²SCAN with spin–orbit coupling, in the projected form, by second variation, without the spins' canting", "program": "dft", "known_error": "Our tests hardly cover such a crystal, and so don't give its error. r²SCAN has no unique form for spins that can tilt. On 60 random magnets with small cells, in the DFT code but with older PAW data and coarser k-meshes, the spin–orbit part in its multicollinear form, which we trust less, differed from the projected form's by a median of 21%, and had the other sign for 6."}, "notes": ["The anisotropy is for 0 K, and includes the dipolar energy. We haven't tested the orbital moments against measurements.", "An element's sites are numbered as they come in the structure.", "The remaining notes are on the crystal's structure and ground state.", "r²SCAN can choose the wrong magnetic order, or give one to a crystal that really has none."], "caution": "Some of these results are doubtful; see the notes after them.", "values": {"anisotropy_constant_MJ_per_m3": 0.089, "anisotropy_energy_meV_per_magnetic_atom": 0.029, "easy_axis": "[1 −0.33 0.11]", "hard_axis": "[0.71 1 −0.35]", "direction_is_clear_of_the_known_error": false, "spin_magnetisation_T": 0.44, "orbital_moments_μB": {"spins along [1 −0.33 0.11]": {"V1": -0.017, "V2": -0.029, "V3": -0.018, "V4": -0.032, "Se1": 0.005, "Se2": 0.006, "Se3": 0.005, "Se4": 0.01, "Se5": 0.006, "Se6": 0.008}, "spins along [0.59 0.75 1]": {"V1": -0.021, "V2": -0.028, "V3": -0.017, "V4": -0.029, "Se1": 0.005, "Se2": 0.008, "Se3": 0.006, "Se4": 0.009, "Se5": 0.005, "Se6": 0.01}}}, "structure": {"cell": {"a": 6.265, "b": 6.244, "c": 6.585, "alpha": 99.57, "beta": 102.77, "gamma": 118.08}, "sites": [["V", "1a", 0, 0, 0], ["V", "1a", 0.1214, 0.8119, 0.5112], ["V", "1a", 0.2785, 0.6845, -0.0305], ["V", "1a", 0.5907, 0.2933, 0.0326], ["Se", "1a", 0.0554, 0.4278, 0.2136], ["Se", "1a", 0.2114, 0.2447, 0.7599], ["Se", "1a", 0.392, 0.0734, 0.2671], ["Se", "1a", 0.5509, 0.9291, 0.7657], ["Se", "1a", 0.7265, 0.7437, 0.2139], ["Se", "1a", 0.864, 0.5864, 0.7277]], "relaxed_in": "r²SCAN", "starting_structure": "a calculated one from the Alexandria database"}, "ground_state": {"method": "r²SCAN", "program": "dft", "energy_above_hull_meV_per_atom": 78, "magnetic_order": "ferromagnetic"}, "notes_on_the_results": {"notes": ["These values may be far off, even in sign, since it is an insulator whose V has 1 of one spin's d orbitals, and none of the other's, over 80% full.", "Spin–orbit coupling is added to the collinear state by second variation. In r²SCAN the spin moments within atomic spheres are V1 1.91, V2 2.03, V3 1.83, V4 1.73, Se1 −0.09, Se2 −0.10, Se3 −0.12, Se4 −0.13, Se5 −0.10, Se6 −0.14 μB. Without spin–orbit coupling, and on a rough k-mesh, the gap is about 0.4 eV.", "The easiest direction comes out as [1 −0.33 0.11]. Spins along [0.59 0.75 1] cost 0.0293 meV per magnetic atom more, and along [0.71 1 −0.35], the hardest, 0.0614. The barrier between the first two is K = 0.089 MJ/m³. K is less than semilocal functionals usually miss by in an insulator, so which direction is easier isn't settled.", "In meV per magnetic atom, the energy along [0.59 0.75 1] less that along [1 −0.33 0.11] is made of +0.0257 from spin–orbit coupling in second variation and +0.0036 from the dipolar fields between the atoms (without a sample's shape). Half the change in each element's spin–orbit energy is V −0.0013, Se +0.0264. That splits what two elements cause together equally between them, and would add up to the first part if second order were exact.", "Orbital moments are means over a site's atoms, projected on orthogonalised (Löwdin) atomic orbitals, in second variation, and positive where parallel to the atom's spin.", "The anisotropy field 2|K|/M would be 0.51 T and the hardness 0.76, but no field, magnetic hardness or energy product is given as a value, since K's sign isn't settled.", "The dipolar part is summed over the spin density of the run without spin–orbit coupling. It leaves out each atom's field on itself, taking an atom to be all the points that lie nearest to it. With touching spheres as the atoms, it would be +0.0037 meV per magnetic atom, in place of +0.0036.", "In its projected form, r²SCAN sees the spin density only along the direction that is being tested, so a tilt of the spins away from that direction has no exchange field. Symmetry lets the spins cant when they lie along some of these directions. The projected form leaves out the energy of that canting, which can exceed the whole anisotropy, and reverse its sign. Second variation in the multicollinear form, which includes canting but can also give an ion a false anisotropy, above all one of spin ½, would make the whole energy along [0.59 0.75 1] less that along [1 −0.33 0.11] +0.049 meV per magnetic atom, in place of +0.029.", "The finest k-mesh has 640 points, with a smearing of 0.05 eV. The directions are compared by their free energies at that smearing. The PAW data and the cutoff, of 495 eV, are the defaults of the DFT code.", "The remaining notes are on the crystal's structure and ground state.", "The crystal's relaxation moved far from the starting structure.", "Another structure of this formula, one built by analogy in space group P-1, lies 74 meV per atom below the crystal.", "Without a U, the gap in r²SCAN of a compound with moments on an open d shell can be several times too narrow."]}, "run_times": {"this_property": ["r²SCAN single point (10 atoms, 80 k-points, spin-polarised): 48 s on 4 vCPUs (Intel Xeon).", "NumPy and SciPy, dipolar sum over the spin density: 5 s on 4 vCPUs (Intel Xeon).", "r²SCAN single point with force-theorem magnetic anisotropy, continued from the converged state, 3 runs (10 atoms, 80 k-points, spin-polarised): from 81 s to 7.8 min (640-point k-mesh for the non-self-consistent bands) on 4 vCPUs (Intel Xeon), summing to 16 min.", "Together these used 69 vCPU-minutes."]}}